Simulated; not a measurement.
{"formula": "CrNi5As", "space_group": "P4/mmm", "property": "magnetic ground state among collinear orders", "method": {"name": "r²SCAN", "program": "dft", "known_error": "On metals of V to Ni other than oxides and halides in our tests, it told rightly whether a magnet has a net moment or is an antiferromagnet in 82 of 96, made strong magnets' net moments 14% too large on average, and gave moments to 13 of 22 that have no magnetic order. Its competing phases and elements may have used any of our builds. Put on one zero, their energies agreed within 0.13 meV per atom in nine of ten, but about one magnetic run in fifty ended in another state."}, "notes": ["The moments are spins alone, and a site's is that within a sphere whose radius is about 0.4 of its atom's shortest bond.", "A label such as Ni1 counts that element's sites, in the structure's order.", "The polarisation is averaged over about 0.1 eV.", "Moments that are too large can reverse the polarisation's sign, as they do in iron.", "r²SCAN puts the magnetic metals Cr, Fe and Co too low in energy beside many of their compounds, so one that has been made can seem unstable, most of all where that element is among its competing phases.", "In our tests r²SCAN made most magnetic metals' net moments too large, a few by over half. A weak moment can be several times too large, and even a large one may not be real."], "caution": "Some of these results are doubtful; see the notes after them.", "values": {"magnetic_order": "ferromagnetic", "kind_of_order_is_decided_in_this_method": true, "net_moment_μB_per_formula_unit": 3.12, "magnetisation_T": 0.43, "site_moments_μB": {"Cr": 2.66, "Ni1": 0.21, "Ni2": 0.04}, "spin_polarisation_at_fermi_level_percent": 86, "list_of_orders": [{"order": "parallel spins", "energy_meV_per_magnetic_atom": 0}, {"order": "spins opposed in all of the Cr–Cr pairs at 3.59 Å and all at 6.49 Å", "energy_meV_per_magnetic_atom": 18.0}, {"order": "spins opposed in all of the Cr–Cr pairs at 3.59 Å and half at 6.49 Å", "energy_meV_per_magnetic_atom": 33}, {"order": "spins opposed in all of the Cr–Cr pairs at 3.59 Å and none at 6.49 Å", "energy_meV_per_magnetic_atom": 42}]}, "structure": {"cell": {"a": 3.592, "c": 6.491}, "sites": [["Cr", "1a", 0, 0, 0], ["Ni", "1c", 0.5, 0.5, 0], ["Ni", "4i", 0, 0.5, 0.2707], ["As", "1d", 0.5, 0.5, 0.5]], "relaxed_in": "r²SCAN", "starting_structure": "a calculated one from the Alexandria database"}, "ground_state": {"method": "r²SCAN", "program": "dft", "energy_above_hull_meV_per_atom": 82}, "notes_on_the_results": {"notes": ["By their coarse meshes of k-points, the list's energies can be several meV off.", "This is the lowest state found from eight collinear starts. The list's distances and energies, per Cr, are from rougher runs with fewer k-points, on the structure relaxed from parallel spins. With the two compared states relaxed and with the full k-points, the best other state lies 26 meV per Cr higher. The list leaves out further states, from +65 up."]}}